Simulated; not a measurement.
{"formula": "Y2Mo4Si3C3", "space_group": "C2/c", "property": "plasma frequency and Fermi velocity", "method": {"name": "r²SCAN", "program": "The DFT code and BoltzTraP2 26.3.1", "known_error": "In our tests on 28 metals, its plasma frequencies missed the measured ones by 13% in the median and were mostly too high, most of all in the magnets Fe and FeSn, at 1.7 and 2.6 times the measured."}, "notes": ["BoltzTraP2 interpolated the bands from 1357 irreducible k-points. The sums over the Fermi surface are at 300 K, without spin–orbit coupling. The plasma frequency is Drude's, unscreened. All electrons are taken to have one mean free path λ, which isn't calculated. Correlations that make electrons heavier are left out."], "values": {"plasma_frequency_eV": 2.52, "rms_fermi_velocity_1e5_m_per_s": 3.12, "resistivity_times_mean_free_path_1e-16_ohm_m2": 26.1, "lowest_plasma_frequency_eV": 2.04, "highest_plasma_frequency_eV": 3.14, "resistivity_times_mean_free_path_along_best_axis_1e-16_ohm_m2": 17.6, "resistivity_times_mean_free_path_along_worst_axis_1e-16_ohm_m2": 38.9}, "structure": {"cell": {"a": 9.402, "b": 5.461, "c": 13.598, "beta": 103.77}, "sites": [["Y", "8f", 0.0402, 0.0823, 0.8785], ["Mo", "8f", 0.1099, 0.4071, 0.0815], ["Mo", "8f", 0.2272, 0.4213, 0.4187], ["Si", "4e", 0, 0.4257, 0.25], ["Si", "8f", 0.2462, 0.1592, 0.2498], ["C", "4c", 0.25, 0.25, 0], ["C", "8f", 0.0859, 0.257, 0.5002]], "relaxed_in": "r²SCAN", "starting_structure": "a calculated one from the Open Quantum Materials Database"}, "ground_state": {"method": "r²SCAN", "program": "dft", "energy_above_hull_meV_per_atom": 72, "magnetic_order": "none"}, "notes_on_the_results": {"notes": ["The plasma frequency is 3.14 eV at 14° from the normal to the ab plane, 2.26 along b and 2.04 at 14° from a, with a root mean square of 2.52. On their own k-mesh, these sums have 0.35 states per eV and atom at the Fermi level.", "The resistivity times λ is 17.6 × 10⁻¹⁶ Ω m² at 11° from the normal to the ab plane, 30.8 along b and 38.9 at 11° from a, with a harmonic mean of 26.1."]}, "run_times": {"this_property": ["r²SCAN single point with band energies, 8 runs (24 atoms, 147 k-points): from 25 s (bands at 468 k-points) to 1.7 min (bands at 679 k-points) on 16 vCPUs, summing to 7.0 min.", "BoltzTraP2, band interpolation and Boltzmann transport, 4 runs (24 atoms, 9 bands): from 3 s (70 irreducible k-points) to 10 s (1,357 irreducible k-points) on 4 vCPUs (AMD EPYC), summing to 20 s.", "Together these used 1.9 vCPU-hours."]}}